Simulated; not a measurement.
{"fragment": "CH2C", "formula": "C2H2", "face": "θ-CuAl₂(001)", "about": "Part of a network of reactions for the thermal atomic layer deposition of CuAl2 on itself. The slab was cut from the crystal at rev-vdW-DF2's lattice (a = 6.044, c = 4.870 Å), and is 7.1 Å thick, with its lowest 55% of atoms held and Al outermost. In rev-vdW-DF2 it had the lowest surface energy of 29 endings of 9 low-index faces that aren't polar, each in its smallest cell, at chemical potentials midway between those of the film's equilibria with its two neighbouring solids. In rev-vdW-DF2's tests of this slab with Cl, CO and an adatom, a finer k-mesh than the energies' moved an energy of adsorption by up to 0.07 eV (5.8%), a wider cell (where the site was the same) by 0.02 eV (1.8%), and more held layers by 0.10 eV (8.0%), where the percentages are of those energies' mean size. The film is taken to be this form of the crystal, though it may grow in another, or be amorphous.", "method": "Plane-wave PAW DFT. rev-vdW-DF2 made the structures and vibrations, from starts that learned potentials proposed, and r²SCAN+rVV10, optB88-vdW and RPBE are single points on those structures. optB88-vdW is close kin to rev-vdW-DF2, so their agreement shows little, and RPBE has no dispersion, so it binds large fragments too weakly. A star marks what is adsorbed. Each fragment is alone in its cell on a clean face, where a film that grows is crowded and rough. Energies are electronic, with no zero-point energy unless they say so. The slab is Al64Cu24, with its lowest 48 atoms held, in a cell of 1.46 nm² by 22.5 Å, with a dipole correction. Its k-mesh is 3×3 for structures and 3×3 for energies, which are extrapolated from a Gaussian smearing of 0.2 eV. Each energy had a search for lower electronic states. rev-vdW-DF2's also tested for a magnet, and the other methods have spin only where it found one. Free molecules and solids were relaxed in rev-vdW-DF2 too, in cells and meshes of their own, and each method has one cutoff for them and the slab. Atoms count as bonded within 1.22 times the sum of their covalent radii plus 0.1 Å, and hollows of different stacking aren't told apart. Wavenumbers are with the slab held still, so by the reduced mass the stretch of a bond to one of its atoms is too low, by up to about half where that atom is much the lighter.", "search": "The learned potential PET-MAD relaxed 40 starts, which were made by docking it at random sites. It then tried 16 changes to the lowest. Another learned potential relaxed 96 more starts. DFT relaxed 4 of the proposed structures.", "known_errors": ["Against 9 binding energies of H, O and small molecules on Ru, Rh and Ir, derived from measurements, the mean absolute error was 0.33 eV (29% of the mean size) in rev-vdW-DF2, 0.49 (43%) in r²SCAN+rVV10, 0.33 (29%) in optB88-vdW and 0.29 (25%) in RPBE. In rev-vdW-DF2, all of them were too strong. RPBE's error is mostly that of NH₃ and two alkanes, which it binds too weakly or not at all. In rev-vdW-DF2, 7 differences between them of over 0.2 eV (0.61 on average) were 25% off, and 100% had the right sign. So rev-vdW-DF2 missed our pass mark (0.2 eV and 25%, with differences under 50% off and 85% right in sign). Trends between faces are barely tested. No measured case had a halogen, a precursor or a large ligand, or was on Mo or a compound.", "A random 75 early fragments were searched again, about three times as hard and from another seed. In rev-vdW-DF2 that found a state over 0.1 eV lower (3% of a mean formation energy) in 6 of them, by at most 0.8 eV. The larger ones among them had had about 50 to 65 starts on PET-MAD, where later ones have 112."], "formation_energy_eV": {"reaction": "2 CH4(g) → CH2C* + 3 H2(g)", "rev-vdW-DF2": 2.31, "r²SCAN+rVV10": 2.5, "optB88-vdW": 2.21, "RPBE": 2.81, "range": "0.60 eV, 24% of their mean size (0.29 eV without RPBE)", "signs": "agree"}, "in_rev-vdW-DF2": {"bonded": "C to 3 Al; C to 1 Al", "bonds_to_the_slab_Å": {"C1–Al(s)": [1.98, 1.99, 2.35], "C2–Al(s)": [2.23]}, "own_bonds_Å": {"C1–C2": 1.4, "C2–H3": 1.1, "C2–H4": 1.1}, "bader_charge_e": -1.79, "bader_charges_e": {"C1": -1.48, "C2": -0.36, "H3": 0.02, "H4": 0.02}, "work_function_eV": {"clean": 4.06, "with_it": 4.0}, "largest_move_of_a_slab_atom_Å": 0.4, "wavenumbers_cm-1": "186 204 313 387 484 625 819 1036 1256 1446 2948 3014", "poses_and_their_eV_above_it_on_the_structures_mesh": [["C to 3 Al; C to 1 Al", 0.0], ["C to 3 Al; C to 1 Al", 0.1], ["C to 2 Al", 0.16], ["C to 3 Al; C to 1 Al", 0.29]], "structure_Å": "C1 0.00 0.00 1.22; C2 0.73 0.71 2.19; H3 0.31 1.58 2.70; H4 1.61 0.27 2.68; Al(s) 0.69 -1.47 0.07; Al(s) 1.53 1.51 0.26; Al(s) -1.48 0.70 0.10"}, "run_times": ["a search for a fragment's poses with the learned potential PET-MAD (92 atoms): 178 s on 16 vCPUs (AMD EPYC).", "relaxations with a learned potential, and not DFT (92 atoms): 9 s on one shared H100.", "rev-vdW-DF2 relaxation of a slab, 5 runs (88 to 92 atoms): 45 to 206 s each on 16 vCPUs (AMD EPYC).", "rev-vdW-DF2 single point on a slab, with a search for lower electronic states, 3 runs (88 to 92 atoms): 23 to 221 s each on 16 vCPUs (AMD EPYC).", "r²SCAN+rVV10 single point on a slab, with a search for lower electronic states, 2 runs (88 to 92 atoms): 96 to 113 s each on 16 vCPUs (AMD EPYC).", "optB88-vdW single point on a slab, with a search for lower electronic states, 2 runs (88 to 92 atoms): 29 to 39 s each on 16 vCPUs (AMD EPYC).", "RPBE single point on a slab, with a search for lower electronic states, 2 runs (88 to 92 atoms): 28 to 32 s each on 16 vCPUs (AMD EPYC).", "rev-vdW-DF2 force constants of an adsorbate by finite differences in the DFT code (92 atoms): 519 s on 16 vCPUs (AMD EPYC)."]}